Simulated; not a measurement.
{"formula": "Sr2MnTiO6", "space_group": "Fm-3m", "property": "band gap", "method": {"name": "HSE06, without phonons or spin–orbit coupling", "program": "dft", "known_error": "In our tests on 44 magnetic insulators of 3d metals, HSE06 missed the measured gap, mostly an edge of absorption, by 0.7 eV on average, and was usually too wide."}, "notes": ["Whether the gap is direct is judged in the zone of the magnetic cell, which is twice as large as the crystal's primitive cell and folds its bands.", "Excitations within a partly filled d shell can absorb light far below this gap.", "The remaining notes are on the crystal's structure and ground state.", "r²SCAN+U can choose the wrong magnetic order, or give one to a crystal that really has none."], "caution": "The crystal's structure or ground state is in some doubt; see the notes after the results.", "values": {"band_gap_eV": 2.68, "gap_type": "direct", "least_direct_gap_eV": 2.68, "sizes_of_the_largest_moments_within_atomic_spheres_μB": {"Mn": 2.56}}, "structure": {"cell": {"a": 7.702}, "sites": [["Sr", "8c", 0.25, 0.25, 0.25], ["Mn", "4a", 0, 0, 0], ["Ti", "4b", 0.5, 0.5, 0.5], ["O", "24e", 0.2465, 0, 0]], "relaxed_in": "r²SCAN+U (U = 1.7 eV on Mn and 1.4 eV on Ti)", "starting_structure": "a calculated one from the Materials Project"}, "ground_state": {"method": "r²SCAN+U", "program": "dft", "energy_above_hull_meV_per_atom": 0, "band_gap_eV": 1.63, "magnetic_order": "antiferromagnetic"}, "notes_on_the_results": {"notes": ["The remaining notes are on the crystal's structure and ground state.", "In rougher runs, whose k-points may differ, another magnetic order has nearly the lowest one's energy, and a gap in r²SCAN+U that is about 0.5 eV wider."]}, "run_times": {"this_property": ["HSE06 single point (20 atoms, 32 k-points, spin-polarised): 24 s on 16 vCPUs (AMD EPYC)."]}}